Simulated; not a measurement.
{"material": "amorphous Si₇₆Al₁₆B₈ oxide", "family": "silicate glasses and oxynitrides", "design": {"base": "Si", "second": "Al", "second_percent": 16, "third": "B", "third_percent": 8, "fourth": null, "fourth_percent": 0, "nitrogen": 0}, "nominal_atomic_percent": {"Al": 5.56, "B": 2.78, "O": 65.28, "Si": 26.39}, "method": "The learned potential PET-MAD-S 1.6 cooled 6 melts of about 98 atoms (starting temperature 4100 to 4500 K) at 110 to 120 K/ps, with its pressure corrected to DFT's, to 45% of their starting temperature, and then to 300 K in a few ps. r²SCAN+rVV10 then relaxed each glass's atoms and volume at 0 K. Springs kept the hot anions from pairing. So fast a quench leaves more disorder than a real glass has, and the composition may really crystallise or unmix. VASP then calculated the cells in r²SCAN+rVV10 at one k-point, without spin. A cell counts as relaxed if no force is over 0.15 eV/Å. A learned potential proposes how the ions follow a strain or a field, and directions in which it slides are pinned. That can leave one cell's modulus a fifth too high. The moduli are Voigt's averages, an upper bound. Neighbours are counted within 1.32 times the cation's usual distance to its three nearest anions, and their means are over the cations. The mean bond length averages each kind of bond's median. The formation energy is from the elements' crystals and molecules, whose runs had their own cutoff and k-meshes, with no correction. The electrons' responses are plain r²SCAN's. The spectrum is of independent electrons on a finer mesh, with the empty bands raised by HSE06's shift. Tauc's line is fitted where α is 30,000 to 200,000 per cm, and no gap is given where it ends well below the cells' lowest transitions. The index is at 633 nm, from ε∞ in a finite field, with that spectrum's dispersion.", "check_against_measurements": {"summary": "Against measurements on dense films and bulk glasses of oxides and oxynitrides, this method's mean error, and its root-mean-square error in a change, were: density 1% low and 5% (45 cases); Young's modulus 18% low and 21% (29 cases); index 1% high and 3% (34 cases); dielectric constant κ 3% low and 37% (76 cases); Tauc gap 13% low and 23% (31 cases, and 1 with no value). Over amorphous materials of all sorts, they were 1% high and 2% for 50 bond lengths, and 1% high and 13% for 53 coordination numbers. No formation energy or thermal conductivity was compared.", "properties": {"density": {"bar": "met", "least_change_taken_as_resolved": "12%"}, "Young's modulus": {"bar": "missed, with an error in a change of 21% (23% among films), against a bar of 11% and 64% for predicting no change", "least_change_taken_as_resolved": "26%"}, "refractive index": {"bar": "missed, with an error in a change of 4.1% among films, against a bar of 3.5% and 19% for predicting no change", "least_change_taken_as_resolved": "7%"}, "dielectric constant κ": {"bar": "missed, with an error in a change of 37% (45% among films), against a bar of 15% and 90% for predicting no change", "least_change_taken_as_resolved": "57%"}, "Tauc gap": {"bar": "missed, with an error in a change of 23%, against a bar of 9% and 39% for predicting no change", "least_change_taken_as_resolved": "26%"}, "mean bond length": {"bar": "missed, with an error in a change of 2.7% among films, against a bar of 2% and 22% for predicting no change", "least_change_taken_as_resolved": "4%"}, "mean coordination number": {"bar": "missed, with an error in a change of 13% (15% among films), against a bar of 10% and 69% for predicting no change", "least_change_taken_as_resolved": "17%"}}}, "density_g_per_cm3": {"mean": 2.225, "standard_error": 0.03, "cells": 6}, "youngs_modulus_gpa": {"mean": 65.194, "standard_error": 4.601, "cells": 6}, "refractive_index": {"mean": 1.477, "standard_error": 0.01, "cells": 4}, "static_dielectric_constant": {"mean": 4.19, "standard_error": 0.127, "cells": 4}, "tauc_gap_ev": {"mean": 7.191, "standard_error": 0.075, "cells": 4}, "mean_coordination": {"mean": 3.912, "standard_error": 0.011, "cells": 6}, "mean_bond_length_angstrom": {"mean": 1.622, "standard_error": 0.002, "cells": 6}, "formation_energy_ev_per_atom": {"mean": -2.949, "standard_error": 0.006, "cells": 6}, "reuss_lower_bound_on_youngs_modulus_gpa": 51.108, "neighbours": {"Al": {"O": {"number": 3.969, "median_distance_angstrom": 1.733}}, "B": {"O": {"number": 2.938, "median_distance_angstrom": 1.363}}, "O": {"Al": {"number": 0.331, "median_distance_angstrom": 1.733}, "B": {"number": 0.122, "median_distance_angstrom": 1.363}, "Si": {"number": 1.625, "median_distance_angstrom": 1.618}}, "Si": {"O": {"number": 4.0, "median_distance_angstrom": 1.618}}}, "spectrum": {"note": "Near and below the gap it includes the defect states that so fast a quench leaves.", "photon_energy_ev": [6.2, 6.7, 7.2, 7.7, 8.2, 8.7, 9.2, 9.7, 10.2], "epsilon_2": [0.001, 0.008, 0.024, 0.069, 0.162, 0.296, 0.507, 0.809, 1.054]}, "notes_on_the_results": {"remarks": ["HSE06's highest filled and lowest empty levels at Γ, which may be a defect's, lie 6.28, 6.26, 6.17, 6.47 eV apart in the cells. It puts the six levels on each side of the gap 1.13 eV further apart, on average, than r²SCAN does.", "Tauc's line is fitted to the cells' mean r²SCAN spectrum of independent electrons, raised by that much, where α is 30,000 to 200,000 cm⁻¹. α first reaches 10,000 cm⁻¹ at 7.50 eV and 100,000 cm⁻¹ at 8.95 eV.", "The cells' own indices are 1.455, 1.475, 1.501, 1.476, and those cells' mean density is 2.236 g/cm³."]}, "run_times": ["melt and quench on the learned potential PET-MAD-S 1.6 (with VASP's single points, to correct its pressure), 6 runs (98 atoms): 6,218 to 6,600 s each on 4 vCPUs (AMD EPYC).", "r²SCAN+rVV10 relaxation in VASP, 6 runs (98 atoms): 244 to 621 s each on 16 vCPUs (AMD EPYC, Intel Xeon).", "r²SCAN response to a field in VASP, 4 runs (98 atoms): 1,003 to 1,718 s each on 16 vCPUs (AMD EPYC).", "r²SCAN response to a field in VASP (again, by damped steps, as the Born charges had missed their sum rule), 4 runs (98 atoms): 1,315 to 2,309 s each on 16 vCPUs (AMD EPYC).", "r²SCAN+rVV10 force constants in VASP, 4 runs (98 atoms): 610 to 1,010 s each on 16 vCPUs (AMD EPYC).", "r²SCAN+rVV10 elastic constants in VASP, 6 runs (98 atoms): 589 to 1,717 s each on 16 vCPUs (AMD EPYC, Intel Xeon).", "HSE06 levels in VASP, 4 runs (98 atoms): 133 to 169 s each on 16 vCPUs (AMD EPYC, Intel Xeon).", "r²SCAN optical spectrum in VASP, 4 runs (98 atoms): 427 to 1,000 s each on 16 vCPUs (AMD EPYC)."]}